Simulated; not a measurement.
{"material": "amorphous Pr₀.₇Be₀.₃O₁.₃₅ on InGaAs₂", "family": "amorphous insulators on silicon, germanium and other cubic channels", "design": {"channel": "InGaAs2", "host": "Pr", "guest": "Be", "share": 0.3, "nitrogen": 0}, "what": "one periodic stack of amorphous Pr₀.₇Be₀.₃O₁.₃₅ and InGaAs₂(001), with two interfaces", "formula": "Be18Ga24In24Pr42As40O93", "method": "A stack is periodic, with two abrupt interfaces on InGaAs₂(001), and has no native oxide, interlayer, hydrogen or fixed charge. Both of the channel's faces end in Ga and In. The insulator has just enough extra anions to take the electrons of the faces' cut bonds. The channel is an unstrained, ordered cell of eight atoms, and not a random alloy. The insulator was melted and quenched between the faces by the learned potential PET-MAD, with every mass set to 25 u, under restraints that keep the channel whole, its back bonds free of anions, the anions apart and the film unpolarised. Then r²SCAN relaxed it for up to about eight steps at one k-point, with the channel's inner planes held, and lined up the two sides by the potentials at their atoms. The insulator's edges are medians over 6 cells of the glass alone, which PET-MAD quenched and r²SCAN relaxed. They are from PBE0 with 1/ε∞ of exact exchange, in one snapshot of PET-MAD's zero-point and 300 K vibrations. The channel's edges are HSE06's at r²SCAN's lattice, with the valence edge raised as spin–orbit coupling raises r²SCAN's. The code is our DFT code, but for the channel's lattice and spin–orbit shift and the glass's ε∞, which are VASP's.", "check_against_measurements": {"summary": "This method failed its check, against internal photoemission from one group on 12 channels and photoemission from seven groups on silicon. Between channels, a change in the insulator's conduction edge over the channel's valence edge was 0.68 eV off (root mean square), where 0.5 was allowed and predicting no change gives 0.70. A change of insulator was 0.69 eV off for electrons, against 0.64, and 0.87 for holes, against 0.92. Without silica, both were about twice as far off as predicting no change. Against internal photoemission, the conduction edges of insulators other than silica lay 0.5 eV too low on silicon, on average, and 0.5 eV too high on germanium. Barriers for holes were 0.7 eV too high on average, and Al₂O₃'s and HfO₂'s on silicon 0.9 to 2.3 eV too high. Nine of the alloy channels weren't compared, SiGe among them. The channel's gap, which the barrier for electrons subtracts, is unchecked, as are the density, the permittivity and the bonds.", "properties": {}}, "known_limit": "Where our DFT code holds a lanthanide's 4f shell in the core, it uses pslibrary's PAW files with an added f projector. That projector was set by agreement with VASP, so a repeat in VASP isn't wholly independent.", "caveats": ["The potential feels no long-range field, and it sets where the ions near the interface end up, and so the interface's dipole. Melting eight pairs again in r²SCAN moved their mean barriers by up to 0.7 eV, and the standard errors leave that out.", "A stack has a gap if r²SCAN gives it over 0.3 eV at its one k-point. The others are averaged in, and the mean is unsound if they are the majority.", "The learned potential treated Pr as La. DFT has Pr with its 4f shell in the core, so the edges leave out any 4f levels.", "By our own rule, a cell is partly crystallised if its cations' strongest Bragg peak is over half a perfect crystal's. Glassy ones have 0.15 to 0.4 of it, and some lie between.", "The hybrid's gaps of these glasses can miss those of real films by about 2 eV either way. Silica's is 9.9 eV against a measured 8.9 (Afanas'ev and Stesmans, 2000)."], "this_stack": {"electron_barrier_ev": 2.929, "hole_barrier_ev": 2.024, "r2scan_gap_at_one_k_point_ev": 0.133}, "mean_of_all_stacks": {"electron_barrier_ev": 2.903, "hole_barrier_ev": 2.051, "percent_with_a_gap": 90.0}, "partly_crystallised": false, "strongest_bragg_peak_of_the_cations": 0.231, "mean_atom_of_the_channel_faces": {"bonds_to_insulator_anions": 2.312, "bonds_to_insulator_cations": 0.188, "bonds_along_the_face": 0.125, "share_with_under_four_bonds": 0.0}, "largest_force_left_ev_angstrom": 0.401, "quench_ps": 14.1, "structure_from_learned_potential": {"lattice_angstrom": [[11.782, 0.0, 0.0], [0.0, 11.782, 0.0], [0.0, 0.0, 33.21]], "sites_fractional": [["Ga", 0.0601, 0.0382, 0.4498], ["In", 0.2312, 0.2, 0.4545], ["Ga", 0.9969, 0.5104, 0.4371], ["In", 0.304, 0.7962, 0.4421], ["Ga", 0.4695, 0.0463, 0.45], ["In", 0.732, 0.2228, 0.4478], ["Ga", 0.53, 0.4986, 0.4352], ["In", 0.6938, 0.7334, 0.4457], ["As", 0.1168, 0.3668, 0.4025], ["As", 0.3712, 0.1391, 0.3944], ["As", 0.1247, 0.8767, 0.4033], ["As", 0.3942, 0.6277, 0.3985], ["As", 0.625, 0.358, 0.3955], ["As", 0.897, 0.1241, 0.4064], ["As", 0.6003, 0.8858, 0.4008], ["As", 0.8751, 0.6427, 0.3997], ["Ga", 0.0004, 0.2528, 0.3568], ["In", 0.2493, 0.9996, 0.3537], ["Ga", 0.9996, 0.749, 0.355], ["In", 0.2474, 0.4979, 0.3572], ["Ga", 0.4987, 0.2486, 0.3524], ["In", 0.7523, 0.997, 0.3589], ["Ga", 0.5073, 0.7554, 0.3539], ["In", 0.7544, 0.5033, 0.3554], ["As", 0.1151, 0.125, 0.3104], ["As", 0.385, 0.375, 0.3104], ["As", 0.1151, 0.625, 0.3104], ["As", 0.385, 0.875, 0.3104], ["As", 0.6151, 0.125, 0.3104], ["As", 0.885, 0.375, 0.3104], ["As", 0.6151, 0.625, 0.3104], ["As", 0.885, 0.875, 0.3104], ["Ga", 0.0, 0.0, 0.2661], ["In", 0.25, 0.25, 0.2661], ["Ga", 0.0, 0.5, 0.2661], ["In", 0.25, 0.75, 0.2661], ["Ga", 0.5, 0.0, 0.2661], ["In", 0.75, 0.25, 0.2661], ["Ga", 0.5, 0.5, 0.2661], ["In", 0.75, 0.75, 0.2661], ["As", 0.1151, 0.375, 0.2217], ["As", 0.385, 0.125, 0.2217], ["As", 0.1151, 0.875, 0.2217], ["As", 0.385, 0.625, 0.2217], ["As", 0.6151, 0.375, 0.2217], ["As", 0.885, 0.125, 0.2217], ["As", 0.6151, 0.875, 0.2217], ["As", 0.885, 0.625, 0.2217], ["Ga", 0.0, 0.25, 0.1774], ["In", 0.25, 0.0, 0.1774], ["Ga", 0.0, 0.75, 0.1774], ["In", 0.25, 0.5, 0.1774], ["Ga", 0.5, 0.25, 0.1774], ["In", 0.75, 0.0, 0.1774], ["Ga", 0.5, 0.75, 0.1774], ["In", 0.75, 0.5, 0.1774], ["As", 0.1151, 0.125, 0.133], ["As", 0.385, 0.375, 0.133], ["As", 0.1151, 0.625, 0.133], ["As", 0.385, 0.875, 0.133], ["As", 0.6151, 0.125, 0.133], ["As", 0.885, 0.375, 0.133], ["As", 0.6151, 0.625, 0.133], ["As", 0.885, 0.875, 0.133], ["Ga", 0.0008, 0.0032, 0.0886], ["In", 0.2512, 0.2493, 0.0889], ["Ga", 0.0034, 0.4979, 0.0893], ["In", 0.248, 0.7531, 0.0876], ["Ga", 0.505, 0.9973, 0.0894], ["In", 0.7487, 0.2526, 0.0837], ["Ga", 0.5075, 0.4928, 0.0862], ["In", 0.7506, 0.7493, 0.0891], ["As", 0.1257, 0.3824, 0.0425], ["As", 0.3872, 0.1188, 0.0447], ["As", 0.097, 0.8675, 0.0443], ["As", 0.397, 0.6294, 0.0447], ["As", 0.6183, 0.3745, 0.0315], ["As", 0.9015, 0.1367, 0.039], ["As", 0.6244, 0.8795, 0.0421], ["As", 0.8933, 0.6287, 0.0461], ["Ga", 0.0412, 0.2531, 0.9921], ["In", 0.2297, 0.0024, 0.0073], ["Ga", 0.9725, 0.752, 0.9888], ["In", 0.2699, 0.5028, 0.0001], ["Ga", 0.4467, 0.2624, 0.9923], ["In", 0.7772, 0.9926, 0.9986], ["Ga", 0.5263, 0.7358, 0.9992], ["In", 0.7756, 0.5373, 0.9888], ["O", 0.0394, 0.6618, 0.7886], ["O", 0.4873, 0.0404, 0.8848], ["Pr", 0.6213, 0.9939, 0.7418], ["O", 0.4701, 0.4807, 0.4869], ["Be", 0.6065, 0.3479, 0.617], ["Be", 0.2471, 0.131, 0.9435], ["Be", 0.0226, 0.022, 0.8182], ["Pr", 0.9336, 0.2748, 0.7589], ["O", 0.1206, 0.7076, 0.8731], ["O", 0.2222, 0.5512, 0.9421], ["O", 0.3917, 0.7287, 0.6817], ["Pr", 0.7817, 0.2519, 0.941], ["O", 0.306, 0.7315, 0.5013], ["O", 0.9573, 0.6084, 0.6842], ["O", 0.6444, 0.4264, 0.6566], ["Be", 0.9878, 0.471, 0.6843], ["O", 0.9198, 0.118, 0.9229], ["Pr", 0.2067, 0.3508, 0.6982], ["O", 0.1382, 0.714, 0.6307], ["O", 0.7557, 0.4774, 0.9271], ["O", 0.9056, 0.0785, 0.6401], ["Pr", 0.5211, 0.8299, 0.6401], ["O", 0.4314, 0.5018, 0.8796], ["O", 0.7844, 0.5551, 0.6107], ["Pr", 0.3784, 0.0218, 0.548], ["O", 0.5701, 0.2251, 0.6335], ["O", 0.1335, 0.4035, 0.868], ["O", 0.3444, 0.8425, 0.8601], ["Pr", 0.1448, 0.4798, 0.8004], ["O", 0.4528, 0.8291, 0.5542], ["O", 0.5384, 0.4097, 0.5814], ["O", 0.9148, 0.4507, 0.4797], ["O", 0.8662, 0.4038, 0.67], ["O", 0.9255, 0.8371, 0.8808], ["Pr", 0.3101, 0.3716, 0.5959], ["O", 0.636, 0.6514, 0.9702], ["Pr", 0.4017, 0.223, 0.7734], ["Be", 0.6403, 0.4047, 0.7691], ["Pr", 0.1769, 0.0223, 0.7376], ["O", 0.2017, 0.1859, 0.9027], ["O", 0.098, 0.7802, 0.9565], ["O", 0.654, 0.9891, 0.6532], ["O", 0.674, 0.0911, 0.9611], ["O", 0.7128, 0.7741, 0.6119], ["Pr", 0.4934, 0.5492, 0.6817], ["Pr", 0.7008, 0.257, 0.6894], ["Pr", 0.0018, 0.9853, 0.5668], ["O", 0.6249, 0.5859, 0.5419], ["O", 0.9359, 0.4522, 0.8075], ["Pr", 0.2931, 0.054, 0.8587], ["O", 0.7597, 0.865, 0.7264], ["Pr", 0.7783, 0.4574, 0.5383], ["Pr", 0.0411, 0.5222, 0.9182], ["Pr", 0.7834, 0.5624, 0.7197], ["O", 0.7287, 0.2919, 0.5059], ["Pr", 0.8197, 0.8814, 0.6619], ["O", 0.8906, 0.983, 0.8184], ["Pr", 0.7114, 0.1085, 0.5953], ["O", 0.2581, 0.9852, 0.9418], ["O", 0.9852, 0.3393, 0.9497], ["O", 0.2989, 0.1798, 0.7136], ["Pr", 0.767, 0.7413, 0.9157], ["Be", 0.5619, 0.541, 0.5803], ["Be", 0.3713, 0.8309, 0.7111], ["O", 0.2973, 0.6112, 0.7987], ["Pr", 0.9946, 0.7571, 0.4884], ["O", 0.0781, 0.4485, 0.6473], ["O", 0.5459, 0.6232, 0.6159], ["O", 0.2582, 0.5409, 0.5596], ["O", 0.4596, 0.9298, 0.7057], ["O", 0.0863, 0.0236, 0.8621], ["Pr", 0.0138, 0.303, 0.5086], ["O", 0.7996, 0.7617, 0.4953], ["Pr", 0.4274, 0.1167, 0.6656], ["Pr", 0.0161, 0.2184, 0.8721], ["Be", 0.7346, 0.6936, 0.8217], ["O", 0.542, 0.7277, 0.4901], ["O", 0.7478, 0.8186, 0.8346], ["O", 0.2021, 0.3344, 0.4973], ["O", 0.0832, 0.9268, 0.7887], ["O", 0.0393, 0.4231, 0.7278], ["O", 0.4088, 0.9136, 0.475], ["Pr", 0.267, 0.7545, 0.924], ["Pr", 0.9787, 0.2866, 0.6185], ["O", 0.6042, 0.3687, 0.812], ["O", 0.6414, 0.6253, 0.8442], ["O", 0.1817, 0.2341, 0.6321], ["O", 0.0009, 0.8611, 0.705], ["Pr", 0.269, 0.5244, 0.4918], ["O", 0.3791, 0.2185, 0.5662], ["Pr", 0.5508, 0.4869, 0.9331], ["Pr", 0.5224, 0.2578, 0.5202], ["Pr", 0.5491, 0.8803, 0.8512], ["O", 0.5709, 0.0744, 0.5517], ["Pr", 0.9924, 0.5942, 0.6074], ["O", 0.9869, 0.1752, 0.5589], ["O", 0.3795, 0.1436, 0.4864], ["O", 0.5762, 0.5041, 0.7484], ["Pr", 0.9128, 0.8357, 0.7687], ["O", 0.4308, 0.7997, 0.9621], ["O", 0.1464, 0.1432, 0.978], ["Pr", 0.6721, 0.8149, 0.5455], ["O", 0.3803, 0.1774, 0.9509], ["O", 0.3949, 0.2405, 0.8463], ["Pr", 0.5916, 0.1973, 0.8567], ["O", 0.8107, 0.9529, 0.5687], ["O", 0.3858, 0.969, 0.6205], ["O", 0.023, 0.9581, 0.4955], ["O", 0.9078, 0.6362, 0.9548], ["O", 0.1035, 0.6033, 0.4626], ["Be", 0.7691, 0.4376, 0.6347], ["O", 0.0343, 0.1611, 0.8011], ["O", 0.5896, 0.3061, 0.9146], ["O", 0.3574, 0.4199, 0.6608], ["O", 0.2007, 0.0174, 0.6607], ["O", 0.9725, 0.4224, 0.5647], ["O", 0.6756, 0.6636, 0.6776], ["Pr", 0.502, 0.995, 0.9508], ["O", 0.599, 0.1208, 0.4647], ["Be", 0.9925, 0.7262, 0.8693], ["O", 0.749, 0.3647, 0.7483], ["O", 0.2601, 0.8349, 0.7361], ["O", 0.2865, 0.3817, 0.7651], ["O", 0.304, 0.0641, 0.79], ["Be", 0.9341, 0.1137, 0.6841], ["O", 0.3933, 0.3987, 0.9706], ["Pr", 0.209, 0.78, 0.8111], ["O", 0.7578, 0.3243, 0.6032], ["O", 0.2008, 0.9421, 0.5809], ["Be", 0.5691, 0.5958, 0.4991], ["Pr", 0.4724, 0.5365, 0.8142], ["Be", 0.2528, 0.9701, 0.6226], ["O", 0.5489, 0.1721, 0.7225], ["O", 0.6552, 0.565, 0.4599], ["O", 0.8701, 0.865, 0.9679], ["Be", 0.6896, 0.647, 0.6287], ["O", 0.5807, 0.0382, 0.8071], ["O", 0.8054, 0.274, 0.8698], ["Pr", 0.2485, 0.7375, 0.5733], ["Pr", 0.128, 0.7192, 0.6968], ["Be", 0.1478, 0.1351, 0.6596], ["O", 0.9149, 0.6197, 0.861], ["Pr", 0.7763, 0.4556, 0.8505], ["Be", 0.8503, 0.8951, 0.8477], ["O", 0.0541, 0.167, 0.6931], ["O", 0.8116, 0.6413, 0.7885], ["Pr", 0.3119, 0.3483, 0.8998], ["O", 0.0483, 0.7339, 0.5518], ["Pr", 0.0319, 0.9644, 0.9268], ["Be", 0.4367, 0.7936, 0.5077], ["O", 0.6266, 0.8683, 0.9126], ["O", 0.8409, 0.1334, 0.7161], ["Be", 0.932, 0.5957, 0.8089]]}, "structure_after_r2scan": {"lattice_angstrom": [[11.782, 0.0, 0.0], [0.0, 11.782, 0.0], [0.0, 0.0, 33.21]], "sites_fractional": [["Ga", 0.0533, 0.0354, 0.451], ["In", 0.223, 0.1953, 0.4627], ["Ga", 0.9748, 0.4931, 0.4422], ["In", 0.3054, 0.7982, 0.4436], ["Ga", 0.4634, 0.0534, 0.4578], ["In", 0.7337, 0.2356, 0.456], ["Ga", 0.524, 0.4949, 0.4404], ["In", 0.6927, 0.7391, 0.4497], ["As", 0.1158, 0.367, 0.4042], ["As", 0.3712, 0.1371, 0.3975], ["As", 0.1225, 0.8739, 0.4047], ["As", 0.3937, 0.6272, 0.4008], ["As", 0.625, 0.3591, 0.3994], ["As", 0.8897, 0.126, 0.4092], ["As", 0.6028, 0.8839, 0.4002], ["As", 0.8713, 0.6373, 0.4011], ["Ga", 0.9985, 0.2503, 0.3586], ["In", 0.2481, 0.999, 0.3552], ["Ga", 0.9993, 0.7487, 0.3566], ["In", 0.2472, 0.4982, 0.3583], ["Ga", 0.4988, 0.2494, 0.355], ["In", 0.7531, 0.0015, 0.3595], ["Ga", 0.5048, 0.7529, 0.3547], ["In", 0.7497, 0.4997, 0.3561], ["As", 0.1151, 0.125, 0.3104], ["As", 0.385, 0.375, 0.3104], ["As", 0.1151, 0.625, 0.3104], ["As", 0.385, 0.875, 0.3104], ["As", 0.6151, 0.125, 0.3104], ["As", 0.885, 0.375, 0.3104], ["As", 0.6151, 0.625, 0.3104], ["As", 0.885, 0.875, 0.3104], ["Ga", 0.0, 0.0, 0.2661], ["In", 0.25, 0.25, 0.2661], ["Ga", 0.0, 0.5, 0.2661], ["In", 0.25, 0.75, 0.2661], ["Ga", 0.5, 0.0, 0.2661], ["In", 0.75, 0.25, 0.2661], ["Ga", 0.5, 0.5, 0.2661], ["In", 0.75, 0.75, 0.2661], ["As", 0.1151, 0.375, 0.2217], ["As", 0.385, 0.125, 0.2217], ["As", 0.1151, 0.875, 0.2217], ["As", 0.385, 0.625, 0.2217], ["As", 0.6151, 0.375, 0.2217], ["As", 0.885, 0.125, 0.2217], ["As", 0.6151, 0.875, 0.2217], ["As", 0.885, 0.625, 0.2217], ["Ga", 0.0, 0.25, 0.1774], ["In", 0.25, 0.0, 0.1774], ["Ga", 0.0, 0.75, 0.1774], ["In", 0.25, 0.5, 0.1774], ["Ga", 0.5, 0.25, 0.1774], ["In", 0.75, 0.0, 0.1774], ["Ga", 0.5, 0.75, 0.1774], ["In", 0.75, 0.5, 0.1774], ["As", 0.1151, 0.125, 0.133], ["As", 0.385, 0.375, 0.133], ["As", 0.1151, 0.625, 0.133], ["As", 0.385, 0.875, 0.133], ["As", 0.6151, 0.125, 0.133], ["As", 0.885, 0.375, 0.133], ["As", 0.6151, 0.625, 0.133], ["As", 0.885, 0.875, 0.133], ["Ga", 0.9992, 0.0049, 0.0885], ["In", 0.248, 0.2532, 0.0843], ["Ga", 0.0049, 0.4974, 0.0878], ["In", 0.2449, 0.7557, 0.0872], ["Ga", 0.498, 0.0033, 0.0878], ["In", 0.7456, 0.2561, 0.0835], ["Ga", 0.5039, 0.4956, 0.0859], ["In", 0.7485, 0.751, 0.0887], ["As", 0.1026, 0.3715, 0.0393], ["As", 0.3911, 0.1251, 0.0393], ["As", 0.0919, 0.8673, 0.0447], ["As", 0.3835, 0.6225, 0.0444], ["As", 0.6119, 0.3784, 0.0327], ["As", 0.8916, 0.1327, 0.0403], ["As", 0.6135, 0.8771, 0.044], ["As", 0.8865, 0.6278, 0.0456], ["Ga", 0.0038, 0.2263, 0.9784], ["In", 0.222, 0.0062, 0.0072], ["Ga", 0.9421, 0.7471, 0.9867], ["In", 0.2482, 0.4965, 0.9995], ["Ga", 0.4474, 0.2576, 0.9766], ["In", 0.7614, 0.9926, 0.0002], ["Ga", 0.5074, 0.7401, 0.0013], ["In", 0.7544, 0.5415, 0.9893], ["O", 0.0223, 0.6585, 0.7917], ["O", 0.4613, 0.0419, 0.883], ["Pr", 0.613, 0.9967, 0.7413], ["O", 0.4493, 0.4429, 0.4865], ["Be", 0.624, 0.3467, 0.6146], ["Be", 0.2208, 0.1302, 0.9427], ["Be", 0.995, 0.0264, 0.8192], ["Pr", 0.917, 0.2843, 0.7615], ["O", 0.0902, 0.7196, 0.8768], ["O", 0.2097, 0.5609, 0.9418], ["O", 0.3718, 0.7036, 0.6905], ["Pr", 0.7524, 0.2619, 0.9439], ["O", 0.3062, 0.7222, 0.5008], ["O", 0.9539, 0.6051, 0.6868], ["O", 0.6427, 0.4179, 0.6574], ["Be", 0.9869, 0.4709, 0.6876], ["O", 0.9212, 0.1337, 0.9393], ["Pr", 0.1993, 0.3358, 0.7001], ["O", 0.1406, 0.706, 0.631], ["O", 0.7175, 0.476, 0.9253], ["O", 0.8627, 0.1195, 0.6478], ["Pr", 0.5085, 0.8279, 0.6553], ["O", 0.4316, 0.4781, 0.8787], ["O", 0.7781, 0.5655, 0.6167], ["Pr", 0.3924, 0.0161, 0.5547], ["O", 0.5989, 0.2174, 0.6246], ["O", 0.111, 0.4067, 0.8675], ["O", 0.3172, 0.8485, 0.8617], ["Pr", 0.1295, 0.4761, 0.7985], ["O", 0.4356, 0.8202, 0.5578], ["O", 0.5674, 0.4136, 0.5772], ["O", 0.881, 0.4097, 0.4764], ["O", 0.8645, 0.404, 0.6734], ["O", 0.8894, 0.8381, 0.8805], ["Pr", 0.2729, 0.3589, 0.5957], ["O", 0.6141, 0.6555, 0.9711], ["Pr", 0.3899, 0.2054, 0.7713], ["Be", 0.6229, 0.3948, 0.7674], ["Pr", 0.1643, 0.0079, 0.7361], ["O", 0.1701, 0.19, 0.904], ["O", 0.0708, 0.7794, 0.9582], ["O", 0.6275, 0.9969, 0.6676], ["O", 0.6597, 0.0857, 0.9612], ["O", 0.6869, 0.7837, 0.6218], ["Pr", 0.4814, 0.5305, 0.6818], ["Pr", 0.7023, 0.2405, 0.6868], ["Pr", 0.0136, 0.9728, 0.5654], ["O", 0.6265, 0.6052, 0.5473], ["O", 0.9138, 0.4498, 0.8098], ["Pr", 0.2634, 0.0589, 0.8591], ["O", 0.7494, 0.8661, 0.7264], ["Pr", 0.7639, 0.457, 0.5453], ["Pr", 0.0265, 0.534, 0.9164], ["Pr", 0.7686, 0.5562, 0.7206], ["O", 0.7164, 0.2736, 0.5192], ["Pr", 0.8028, 0.9091, 0.6611], ["O", 0.8652, 0.9797, 0.817], ["Pr", 0.7394, 0.1295, 0.5809], ["O", 0.2202, 0.9795, 0.9401], ["O", 0.9608, 0.3536, 0.9471], ["O", 0.2885, 0.1633, 0.7101], ["Pr", 0.7354, 0.7316, 0.9105], ["Be", 0.5606, 0.5469, 0.5824], ["Be", 0.3605, 0.8014, 0.7222], ["O", 0.2756, 0.6043, 0.8064], ["Pr", 0.9843, 0.7529, 0.4908], ["O", 0.0784, 0.4446, 0.65], ["O", 0.5321, 0.6167, 0.6194], ["O", 0.2547, 0.5358, 0.5614], ["O", 0.4594, 0.8884, 0.7221], ["O", 0.0519, 0.0289, 0.8645], ["Pr", 0.004, 0.3039, 0.5157], ["O", 0.7934, 0.7636, 0.5005], ["Pr", 0.432, 0.1531, 0.6567], ["Pr", 0.9933, 0.2272, 0.8745], ["Be", 0.7089, 0.693, 0.8179], ["O", 0.5472, 0.7469, 0.4945], ["O", 0.7154, 0.8187, 0.8314], ["O", 0.1973, 0.3253, 0.5087], ["O", 0.0641, 0.9339, 0.7907], ["O", 0.0385, 0.4232, 0.7312], ["O", 0.4035, 0.9155, 0.479], ["Pr", 0.2435, 0.7666, 0.9255], ["Pr", 0.9665, 0.2884, 0.6231], ["O", 0.5893, 0.3605, 0.8113], ["O", 0.6221, 0.6189, 0.8414], ["O", 0.1617, 0.2202, 0.6289], ["O", 0.9943, 0.8665, 0.7061], ["Pr", 0.259, 0.5182, 0.4945], ["O", 0.3916, 0.2143, 0.5779], ["Pr", 0.5217, 0.4934, 0.9368], ["Pr", 0.5064, 0.2763, 0.5224], ["Pr", 0.5174, 0.8908, 0.846], ["O", 0.592, 0.022, 0.5545], ["Pr", 0.988, 0.5949, 0.6115], ["O", 0.9527, 0.1668, 0.5614], ["O", 0.3698, 0.1403, 0.4947], ["O", 0.5571, 0.4952, 0.7483], ["Pr", 0.8985, 0.8342, 0.7677], ["O", 0.4059, 0.8089, 0.9672], ["O", 0.1396, 0.1494, 0.9813], ["Pr", 0.6634, 0.8312, 0.554], ["O", 0.3539, 0.164, 0.9461], ["O", 0.3673, 0.2413, 0.8459], ["Pr", 0.5609, 0.2011, 0.858], ["O", 0.8264, 0.9461, 0.5834], ["O", 0.3784, 0.9756, 0.6292], ["O", 0.0137, 0.9526, 0.4961], ["O", 0.8773, 0.6338, 0.9524], ["O", 0.0728, 0.5754, 0.4747], ["Be", 0.7678, 0.4434, 0.6385], ["O", 0.0032, 0.1707, 0.807], ["O", 0.5505, 0.2905, 0.9333], ["O", 0.3583, 0.3742, 0.6575], ["O", 0.1635, 0.0016, 0.6577], ["O", 0.9681, 0.4292, 0.5669], ["O", 0.6469, 0.6536, 0.6827], ["Pr", 0.4877, 0.9897, 0.9476], ["O", 0.587, 0.141, 0.4703], ["Be", 0.9623, 0.73, 0.8696], ["O", 0.7348, 0.3625, 0.7471], ["O", 0.243, 0.8213, 0.7425], ["O", 0.2812, 0.3761, 0.764], ["O", 0.2808, 0.0575, 0.7907], ["Be", 0.9202, 0.1258, 0.6903], ["O", 0.3671, 0.394, 0.9683], ["Pr", 0.1844, 0.7784, 0.8135], ["O", 0.7692, 0.3393, 0.6037], ["O", 0.2095, 0.9419, 0.5803], ["Be", 0.5865, 0.6267, 0.5051], ["Pr", 0.4538, 0.524, 0.8119], ["Be", 0.2463, 0.9699, 0.6247], ["O", 0.5372, 0.1807, 0.7187], ["O", 0.642, 0.5694, 0.4671], ["O", 0.8446, 0.8639, 0.9673], ["Be", 0.6715, 0.6509, 0.6345], ["O", 0.5536, 0.0625, 0.8069], ["O", 0.7662, 0.2679, 0.8756], ["Pr", 0.2472, 0.7358, 0.5734], ["Pr", 0.1182, 0.7201, 0.6971], ["Be", 0.1322, 0.1255, 0.6593], ["O", 0.8888, 0.62, 0.862], ["Pr", 0.7495, 0.4545, 0.8499], ["Be", 0.8183, 0.8938, 0.8451], ["O", 0.0452, 0.1693, 0.6939], ["O", 0.7953, 0.6409, 0.7872], ["Pr", 0.2857, 0.3497, 0.8984], ["O", 0.0404, 0.7505, 0.5548], ["Pr", 0.0044, 0.9554, 0.9259], ["Be", 0.4305, 0.7949, 0.5106], ["O", 0.5924, 0.8596, 0.9078], ["O", 0.8356, 0.1321, 0.7249], ["Be", 0.912, 0.5933, 0.8098]]}, "definitions": "The barrier for holes is the channel's valence edge less the insulator's, and that for electrons is the insulator's conduction edge less the channel's. By our own rule, the glass's valence edge passes over one filled level for every 20 anions, which in oxides usually puts it 0.2 to 0.7 eV under the highest, and with nitrogen can put it further. Its conduction edge passes over up to as many empty levels that are spread over fewer than ten atoms.", "run_times": ["r²SCAN and HSE06 on the channel's crystal in our DFT code (8 atoms): 279 s on 16 vCPUs (AMD EPYC).", "melt, quench and vibrations of the glass with PET-MAD, 6 runs (101 atoms): 842 to 1,648 s each on 4 vCPUs (AMD EPYC, Intel Xeon).", "r²SCAN relaxation of the glass in our DFT code, 6 runs (101 atoms): 229 to 1,074 s each on 16 vCPUs (AMD EPYC, Intel Xeon).", "levels of the glass in our DFT code, once with HSE06 and twice with dielectric-dependent PBE0, 6 runs (101 atoms): 242 to 368 s each on 16 vCPUs (Intel Xeon).", "melt and quench of the insulator on the channel with PET-MAD, 10 runs (241 atoms): 451 to 1,499 s each on 16 vCPUs (AMD EPYC, Intel Xeon).", "r²SCAN relaxation of the stack in our DFT code, 10 runs (241 atoms): 397 to 1,358 s each on 16 vCPUs (AMD EPYC, Intel Xeon)."]}